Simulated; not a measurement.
{"formula": "La2PdAu3Al4", "space_group": "P-4m2", "property": "Bader charges", "method": {"name": "r²SCAN, with Bader's analysis of the density", "program": "our DFT code", "known_error": "In our tests on over 100 crystals, our DFT code's and VASP's mean charges of an element differed by 0.01 e in the median, and by about 0.3 e at most, in perchlorates, where our DFT code's match a calculation with all the electrons."}, "notes": ["Sites are numbered by element in the order of the structure's list, and are given only where an element's atoms differ by 0.05 e or more.", "A Bader charge is not an oxidation state: in a salt it's usually smaller, and in an alloy it also counts how the atoms share the space.", "Our own script averages the atoms' charges, and gives any maximum of the density on a bond between two like atoms of a non-metal or metalloid to those atoms.", "Electrons between the atoms, as in an electride, count as an atom's unless the density has a maximum there.", "The values leave out spin–orbit coupling."], "structure": {"cell": {"a": 4.434, "c": 10.432}, "sites": [["La", "2g", 0, 0.5, 0.249], ["Pd", "1a", 0, 0, 0], ["Au", "1b", 0.5, 0.5, 0], ["Au", "2g", 0, 0.5, 0.6319], ["Al", "1c", 0.5, 0.5, 0.5], ["Al", "1d", 0, 0, 0.5], ["Al", "2g", 0, 0.5, 0.8773]], "relaxed_in": "r²SCAN", "starting_structure": "a calculated one from the Alexandria database"}, "values": {"mean_charges_e": {"La": 1.6, "Pd": -1.56, "Au": -2.63, "Al": 1.56}, "charges_of_unlike_sites_e": {"Au1": -2.01, "Au2": -2.93}, "mean_basin_volumes_Å3": {"La": 22.2, "Pd": 25.3, "Au": 32.8, "Al": 9.2}}, "ground_state": {"method": "r²SCAN", "program": "our DFT code", "energy_above_hull_meV_per_atom": 0, "magnetic_order": "none"}, "run_times": {"this_property": ["Our DFT code, r²SCAN single point with Bader charges (10 atoms, 432 k-points): 51 s on 4 vCPUs (AMD EPYC)."]}}